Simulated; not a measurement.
{"formula": "Dy2Ru2O7", "space_group": "Fd-3m", "property": "Mössbauer parameters", "of": {"nucleus": "99Ru"}, "method": {"name": "r²SCAN", "program": "our DFT code", "known_error": "In our tests its isomer shifts missed 11 measured ones by 0.06 mm/s on average, of a range of 1.9."}, "notes": ["The parameters are for atoms at rest. Velocities are for the γ ray of 89.4 keV. The coupling is eQVzz, for the excited level's tabulated quadrupole moment Q of +231 mb (Stone, IAEA, INDC(NDS)-0833, 2021).", "The hyperfine field rests on the calculated magnetic order, leaves out its orbital and dipolar parts, which can be as large, and isn't given as a value. In our tests on two oxides, with parallel spins, it was 0.9 and 2.9 times the measured one.", "The isomer shift is against Ru metal, from the density at the nucleus by a straight line that is fitted to the measured shifts of 11 sites. Four of those are complex ions, which we calculated in salts of our own choice. We haven't compared this nucleus's calculated couplings with measured ones. Any hyperfine field from the 4f moments of Dy is left out.", "The gradients are those of the magnetic state, whose order, uneven filling of the orbitals or slight distortion can give a site a gradient or an asymmetry that the structure's symmetry forbids.", "The gradient at Ru depends on how its open d shell is filled, which spin–orbit coupling, left out here, can change. In our tests on four salts of Fe with nearly degenerate d orbitals, the splittings were mostly 1.6 to 3 times too large.", "The remaining notes are on the crystal's structure and ground state.", "Dy is calculated as trivalent, with its 4f electrons held in the core, so their moment and levels are left out. Its PAW file is pslibrary's, regenerated with an added f projector that was set by agreement with VASP.", "r²SCAN can choose the wrong magnetic order, or give one to a crystal that really has none."], "caution": "The crystal's structure or ground state is in some doubt; see the notes after the results.", "structure": {"origin_choice": 2, "cell": {"a": 10.139}, "sites": [["Dy", "16c", 0, 0, 0], ["Ru", "16d", 0.5, 0.5, 0.5], ["O", "8a", 0.125, 0.125, 0.125], ["O", "48f", 0.4134, 0.125, 0.125]], "relaxed_in": "r²SCAN", "starting_structure": "a calculated one from the Materials Project"}, "values": {"sites": {"Ru": {"isomer_shift_mm_per_s": -0.25, "quadrupole_coupling_mm_per_s": -1.21, "Vzz_1e21_V_per_m2": -15.6, "asymmetry": 0.04, "Vzz_axis": "along ⟨111⟩", "contact_hyperfine_field_T": null}}}, "ground_state": {"method": "r²SCAN", "program": "our DFT code", "energy_above_hull_meV_per_atom": 0, "magnetic_order_without_4f_moments": "antiferromagnetic", "kind_of_order_is_decided_in_this_method": false}, "notes_on_the_results": {"notes": ["At Ru the calculation gives a contact hyperfine field of size 39.8 T.", "By Löwdin's projections, Ru's d orbitals hold 6.16 electrons, and dxy + dx²−y² − (dxz + dyz)/2 − dz² is −0.70, with z along the axis of Vzz. These counts move charge from anions to cations, so they compare only between sites with like neighbours, and to about 0.03 electron. A positive imbalance makes Vzz more positive, but uneven p orbitals, which aren't counted, often outweigh it.", "The remaining notes are on the crystal's structure and ground state.", "The magnetic order is undecided, since the states that were compared may fill their orbitals differently.", "In its magnetic order, a distortion shifts atoms by up to 0.02 Å, which is averaged out in the structure that is given.", "Without a U, the gap in r²SCAN of a compound with moments on an open d shell can be several times too narrow.", "The ground state leaves out spin–orbit coupling, which is strong on Ru, and can change or remove the moments, and with them the order and any gap."]}, "run_times": {"this_property": ["Our DFT code, r²SCAN single point with electric field gradients (44 atoms, 72 k-points, spin-polarised): 74 s on 16 vCPUs (AMD EPYC).", "Our DFT code, r²SCAN single point (44 atoms, 72 k-points, spin-polarised): 94 s on 16 vCPUs (AMD EPYC).", "Together these used 45 vCPU-minutes."]}}